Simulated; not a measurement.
{"material": "P-3m1 MgAl₂C₂(0001) on Fm-3m PoO₂(111)", "family": "junctions of semiconductors and insulators", "design": {"substrate": "PoO2", "film": "MgAl2C2", "fit": 1}, "method": "One abrupt interface between two stoichiometric slabs in vacuum, at 0 K, with the film strained to the substrate. Indices are on the axes of each space group's standard setting. Each crystal was relaxed beforehand in r²SCAN+rVV10 in VASP. The learned potential PET-MAD ranked its faces and endings, and with D3 chose the arrangement, and but for magnetic metals and some other magnets set the film's thinning and inner displacements and each slab's far face, which DFT holds as they are. r²SCAN+rVV10 in our DFT code (PAW, 480 eV, dipole correction) relaxed up to 6 Å on each side of the interface, and the same atoms of each slab alone, for up to three pairs of endings. The values are those of the pair with the highest work of separation less the cost of its two cuts, which is the potential's less what the bare slabs gain in DFT. Band edges are those of the unstrained bulk crystals in HSE06, plus any spin–orbit shift, lined up by the atoms' potentials in each slab's middle, and followed to the interface along any field there. The spin–orbit shifts of PoO₂ are HSE06's own, on that build. They're how far the whole zone's edges move, against the mean potential, when the coupling is turned on.", "check_against_measurements": {"summary": "The valence offsets were compared with published measurements on 103 pairs, whatever face was measured, and the conduction offsets on 40, many of them derived from measured gaps. They were 0.91 and 0.93 eV off (root mean square). Half of the valence offsets were within 0.38 eV, but 19 missed by over 1 eV, and the worst by 3.9 eV. Sorted afterwards, those with a face that is said to be made neutral by a partly filled plane, or with a warning of a field, did no better than predicting no change, and those with a gap of over 6 eV were about 1.2 eV off. The work and the dipole are unchecked. About a fifth of the library was added after this comparison: most of its magnets, ordered alloys and semimetals, every crystal of over 24 atoms, and those with Pr, Nd or a noble gas.", "properties": {"valence offset": {"bar": "missed, with a mean error in a change of 0.92 eV, against a bar of 0.35 and 1.76 for predicting no change", "least_change_taken_as_resolved": "0.95 eV"}, "conduction offset": {"bar": "missed, with a mean error in a change of 0.70 eV, against a bar of 0.35 and 1.42 for predicting no change", "least_change_taken_as_resolved": "0.95 eV"}}}, "known_limit": "Our DFT code often warns that a k-mesh, which is shifted off Γ, lacks the crystal's symmetry. For 107 bulk crystals with that warning, the HSE06 gaps were within 0.1 eV of VASP's. Its effect on the slabs is untested.", "warnings": ["Nothing tests how far the two crystals would react in time, or whether this interface could be grown. Other faces, endings or oxygen contents can give very different values."], "caution": "Some of these results are doubtful; see the notes after them.", "substrate": {"formula": "PoO2", "space_group": "Fm-3m", "lattice_lengths_A": [5.439, 5.439, 5.439], "face": "(111)", "cells_in_the_ending": 1, "outer_planes_before_relaxing": "O, Po at 0.8 Å, O at 1.6 Å", "on_the_relaxed_bare_face": "each element's outermost atom lies at a depth of 0.0 Å for O and 1.1 Å for Po", "hse06_gap_eV": 1.88, "r2scan_rvv10_gap_without_spin_orbit_coupling_eV": 1.92, "spin_orbit_coupling_included": true, "bare_ionisation_energy_eV": 6.28, "bare_electron_affinity_eV": 4.4}, "film": {"formula": "MgAl2C2", "space_group": "P-3m1", "lattice_lengths_A": [3.366, 3.366, 5.76], "face": "(0001)", "cells_in_the_ending": 1, "outer_planes_before_relaxing": "Al, C at 0.5 Å, Mg at 2.0 Å", "on_the_relaxed_bare_face": "each element's outermost atom lies at a depth of 0.0 Å for Al, 0.4 Å for C and 2.0 Å for Mg", "note": "The lattice lengths are the unstrained crystal's, and the bare levels the strained film's.", "hse06_gap_eV": 2.5, "r2scan_rvv10_gap_without_spin_orbit_coupling_eV": 2.13, "spin_orbit_coupling_included": false, "bare_ionisation_energy_eV": 4.1, "bare_electron_affinity_eV": 1.61}, "fit": "4 cells of MgAl₂C₂(0001) on 3 of PoO₂(111), with [2-1-10] along [1-21], in 38.4 Å² and 134 atoms; the film is strained by −1.1% and −1.1% in the plane and +0.6% along its normal", "values": {"valence_offset_eV": null, "conduction_offset_eV": null, "work_of_separation_J_per_m2": 1.23, "shortest_distance_across_A": 1.88, "interface_dipole_eV": null, "alignment": null}, "standard_errors": {"valence_offset_eV": null, "conduction_offset_eV": null, "interface_dipole_eV": null}, "definitions": {"valence_offset_eV": "The film's valence edge less the substrate's.", "conduction_offset_eV": "The film's conduction edge less the substrate's.", "work_of_separation_J_per_m2": "The energy to part the interface into two relaxed slabs, with the film still strained.", "shortest_distance_across_A": "The shortest distance between an atom of the substrate and one of the film.", "interface_dipole_eV": "How far joining raises the film's levels against the substrate's, from where a common vacuum level puts them.", "standard_errors": "Rough allowances for tied endings, a field in a slab, charge in r²SCAN's bands or a semimetal's gap on the k-mesh. They aren't statistical, and leave out the method's own error."}, "search": ["the learned potential PET-MAD, with D3's dispersion, relaxed 32 placings, and has a work of separation of 2.23 J/m² for this one", "PoO₂ ends, before relaxing and in one cell of its face, in O, Po at 0.8 Å, O at 1.6 Å", "MgAl₂C₂ ends, before relaxing and in one cell of its face, in Al, C at 0.5 Å, Mg at 2.0 Å"], "other_endings": [], "bonding": "shortest distance across 1.88 Å (Al–O, the film's atom first); contacts within 1.17 times their covalent radii and 0.7 Å of both atoms' shortest: Al–O 7.8 per nm² at 1.88 Å, Al–Po 2.6 per nm² at 2.98 Å", "structure": {"cell_A": [[0.0, 6.661, 0.0], [-5.769, -3.331, 0.0], [0.0, 0.0, 56.0]], "symbols": "O Po O O Po O O Po O O Po O O Po O O Po O O Po O O Po O O Po O O Po O O Po O O Po O O Po O O Po O O Po O O Po O O Po O O Po O Al C Mg C Al Al C Mg C Al Al C Mg C Al Al C Mg C Al Al C Mg C Al Al C Mg C Al Al C Mg C Al Al C Mg C Al Al C Mg C Al Al C Mg C Al Al C Mg C Al Al C Mg C Al Al C Mg C Al Al C Mg C Al Al C Mg C Al Al C Mg C Al", "substrate_atoms": 54, "positions_from_the_learned_potential_A": [[-3.96, 0.06, 7.37], [-1.77, 1.03, 8.14], [-3.99, 2.3, 8.96], [-1.86, 1.06, 10.4], [-3.98, 2.32, 11.25], [-3.81, -0.04, 12.04], [-3.85, 2.22, 13.65], [-3.85, 0.0, 14.44], [-1.92, 1.11, 15.22], [-3.85, 0.0, 16.79], [-1.92, 1.11, 17.58], [-3.85, 2.22, 18.36], [-1.98, 1.07, 19.98], [-3.83, 2.13, 20.64], [-3.85, -0.01, 21.45], [-3.81, 2.4, 23.29], [-3.86, -0.01, 24.14], [-2.17, 0.59, 25.25], [-0.12, 0.06, 7.37], [-3.69, 4.36, 8.14], [-0.15, 2.3, 8.96], [-3.78, 4.39, 10.4], [-0.13, 2.32, 11.25], [-5.73, 3.3, 12.04], [-5.77, -1.11, 13.65], [-5.77, 3.33, 14.44], [-3.85, 4.44, 15.22], [-5.77, 3.33, 16.79], [-3.85, -2.22, 17.58], [-5.77, -1.11, 18.36], [-3.85, -2.18, 19.99], [-5.67, -1.05, 20.64], [-0.02, -0.01, 21.74], [-0.19, 2.18, 23.29], [-0.0, 6.65, 23.81], [-4.19, -1.77, 25.25], [-2.04, 3.39, 7.37], [-5.62, 1.03, 8.14], [-2.07, -1.03, 8.96], [-5.7, 1.06, 10.4], [-2.05, -1.01, 11.25], [-1.88, 3.3, 12.04], [-1.92, 5.55, 13.65], [-1.92, 3.33, 14.44], [-5.77, 1.11, 15.22], [-1.92, 3.33, 16.79], [0.0, 4.44, 17.58], [-1.92, 5.55, 18.36], [-5.73, 1.08, 19.99], [-2.01, -1.06, 20.64], [-1.94, 3.31, 21.71], [-1.78, 5.38, 23.3], [-1.93, 3.31, 23.78], [-5.21, 1.15, 25.24], [-0.97, 4.99, 48.63], [-1.93, -0.0, 48.18], [-2.89, -1.67, 46.6], [-0.97, 4.99, 45.04], [-1.93, -0.01, 44.58], [-0.97, 4.99, 42.84], [-1.93, -0.01, 42.37], [-2.9, 4.99, 40.81], [-0.97, 4.98, 39.25], [-1.93, -0.01, 38.78], [-0.97, 4.99, 37.04], [-1.93, -0.01, 36.57], [-2.9, 4.99, 35.01], [-0.97, 4.98, 33.46], [-1.93, -0.01, 32.99], [-0.97, 4.98, 31.19], [-1.94, -0.01, 30.82], [-2.89, -1.59, 29.14], [-1.04, 5.03, 27.67], [-1.98, 0.1, 27.01], [-0.97, 1.66, 48.63], [-1.93, 3.33, 48.18], [-2.89, 1.66, 46.6], [-0.97, 1.66, 45.04], [-1.93, 3.32, 44.58], [-0.97, 1.66, 42.84], [-1.93, 3.32, 42.37], [-2.9, 1.65, 40.81], [-0.97, 1.65, 39.25], [-1.93, 3.32, 38.78], [-0.97, 1.66, 37.04], [-1.93, 3.32, 36.57], [-2.9, 1.65, 35.01], [-0.97, 1.65, 33.46], [-1.93, 3.32, 32.99], [-0.98, 1.65, 31.19], [-1.93, 3.32, 30.83], [-2.97, 1.61, 29.14], [-0.89, 1.68, 27.68], [-1.94, 3.32, 27.29], [-3.86, 3.33, 48.63], [-4.82, -1.67, 48.18], [-0.01, -0.01, 46.6], [-3.86, 3.32, 45.04], [-4.82, -1.68, 44.58], [-3.86, 3.32, 42.84], [-4.82, -1.67, 42.37], [-0.01, 6.65, 40.81], [-3.86, 3.32, 39.25], [-4.82, -1.68, 38.78], [-3.86, 3.32, 37.04], [-4.82, -1.67, 36.57], [-0.01, 6.65, 35.01], [-3.86, 3.32, 33.46], [-4.82, -1.68, 32.99], [-3.86, 3.32, 31.19], [-4.82, -1.67, 30.83], [-0.01, 6.65, 29.03], [-3.87, 3.24, 27.68], [-4.7, -1.7, 27.01], [-3.86, -0.0, 48.63], [-4.82, 1.66, 48.18], [-0.01, 3.32, 46.6], [-3.86, -0.01, 45.04], [-4.82, 1.66, 44.58], [-3.86, -0.01, 42.84], [-4.82, 1.66, 42.37], [-0.01, 3.32, 40.81], [-3.86, -0.01, 39.25], [-4.82, 1.65, 38.78], [-3.86, -0.01, 37.04], [-4.82, 1.66, 36.57], [-0.01, 3.32, 35.01], [-3.86, -0.01, 33.46], [-4.82, 1.65, 32.99], [-3.86, -0.01, 31.23], [-4.82, 1.65, 30.83], [-5.71, -0.06, 29.14], [-3.86, -0.01, 27.8], [-4.89, 1.56, 27.01]], "relaxed_positions_A": [[-3.96, 0.06, 7.37], [-1.77, 1.03, 8.14], [-3.99, 2.3, 8.96], [-1.86, 1.06, 10.4], [-3.98, 2.32, 11.25], [-3.81, -0.04, 12.04], [-3.85, 2.22, 13.65], [-3.85, 0.0, 14.44], [-1.92, 1.11, 15.22], [-3.85, 0.0, 16.79], [-1.92, 1.11, 17.58], [-3.85, 2.22, 18.36], [-1.91, 1.13, 19.92], [-3.75, 2.13, 20.71], [-3.9, 0.08, 21.47], [-3.69, 2.5, 23.23], [-3.84, 0.02, 24.03], [-2.11, 0.6, 25.07], [-0.12, 0.06, 7.37], [-3.69, 4.36, 8.14], [-0.15, 2.3, 8.96], [-3.78, 4.39, 10.4], [-0.13, 2.32, 11.25], [-5.73, 3.3, 12.04], [-5.77, -1.11, 13.65], [-5.77, 3.33, 14.44], [-3.85, 4.44, 15.22], [-5.77, 3.33, 16.79], [-3.85, -2.22, 17.58], [-5.77, -1.11, 18.36], [-3.86, -2.14, 19.91], [-5.78, -1.08, 20.68], [0.01, 0.04, 21.68], [-0.33, 2.21, 23.23], [0.0, 6.68, 23.81], [-4.19, -1.79, 25.07], [-2.04, 3.39, 7.37], [-5.62, 1.03, 8.14], [-2.07, -1.03, 8.96], [-5.7, 1.06, 10.4], [-2.05, -1.01, 11.25], [-1.88, 3.3, 12.04], [-1.92, 5.55, 13.65], [-1.92, 3.33, 14.44], [-5.77, 1.11, 15.22], [-1.92, 3.33, 16.79], [0.0, 4.44, 17.58], [-1.92, 5.55, 18.36], [-5.79, 1.17, 19.92], [-1.93, -1.25, 20.66], [-1.91, 3.34, 21.23], [-1.72, 5.3, 23.22], [-1.92, 3.35, 24.17], [-5.22, 1.21, 25.07], [-0.96, 5.0, 48.46], [-1.92, 0.01, 48.02], [-2.88, -1.66, 46.44], [-0.96, 5.0, 44.88], [-1.92, 0.0, 44.41], [-0.96, 5.0, 42.67], [-1.92, 0.0, 42.2], [-2.88, 5.0, 40.64], [-0.96, 5.0, 39.08], [-1.92, 0.0, 38.61], [-0.96, 5.0, 36.87], [-1.92, 0.0, 36.4], [-2.88, 5.0, 34.85], [-0.96, 5.0, 33.29], [-1.92, 0.0, 32.82], [-0.95, 4.99, 31.05], [-1.92, -0.0, 30.63], [-2.87, -1.56, 29.02], [-1.03, 5.06, 27.51], [-1.96, 0.12, 26.88], [-0.96, 1.67, 48.46], [-1.92, 3.34, 48.02], [-2.88, 1.67, 46.44], [-0.96, 1.67, 44.88], [-1.92, 3.33, 44.41], [-0.96, 1.67, 42.67], [-1.92, 3.33, 42.2], [-2.88, 1.67, 40.64], [-0.96, 1.67, 39.08], [-1.92, 3.33, 38.61], [-0.96, 1.67, 36.87], [-1.92, 3.33, 36.4], [-2.88, 1.67, 34.85], [-0.96, 1.67, 33.29], [-1.92, 3.33, 32.82], [-0.96, 1.66, 31.05], [-1.92, 3.33, 30.62], [-2.97, 1.62, 29.02], [-0.87, 1.7, 27.51], [-1.92, 3.33, 27.15], [-3.84, 3.34, 48.46], [-4.8, -1.66, 48.02], [0.0, 0.01, 46.44], [-3.84, 3.33, 44.88], [-4.8, -1.66, 44.41], [-3.84, 3.33, 42.67], [-4.8, -1.66, 42.2], [0.0, 6.66, 40.64], [-3.84, 3.33, 39.08], [-4.8, -1.66, 38.61], [-3.84, 3.33, 36.87], [-4.8, -1.66, 36.4], [0.0, 6.66, 34.85], [-3.84, 3.33, 33.29], [-4.8, -1.66, 32.82], [-3.84, 3.34, 31.05], [-4.8, -1.66, 30.63], [0.01, 6.66, 28.94], [-3.86, 3.24, 27.51], [-4.68, -1.68, 26.88], [-3.84, 0.01, 48.46], [-4.8, 1.67, 48.02], [0.0, 3.34, 46.44], [-3.84, 0.0, 44.88], [-4.8, 1.67, 44.41], [-3.84, 0.0, 42.67], [-4.8, 1.67, 42.2], [0.0, 3.33, 40.64], [-3.84, 0.0, 39.08], [-4.8, 1.67, 38.61], [-3.84, 0.0, 36.87], [-4.8, 1.67, 36.4], [0.0, 3.33, 34.85], [-3.84, 0.0, 33.29], [-4.8, 1.67, 32.82], [-3.84, 0.0, 31.09], [-4.8, 1.66, 30.63], [-5.68, -0.06, 29.02], [-3.84, 0.0, 27.59], [-4.88, 1.58, 26.88]], "largest_force_eV_per_A": 0.188}, "notes_on_the_results": {"warnings": ["The slab of PoO₂ carries a field. The values are less sure for that.", "Relaxation hadn't settled in the joined cell (0.19 eV/Å).", "PoO₂ relaxed to a volume 10% under that of the measured structure from which it started.", "The comparison with measurements had no search of the whole zone, and took every spin–orbit shift from r²SCAN, so it doesn't test how the edges of PoO₂ are found here."], "why_null": "Values of valence_offset_eV, conduction_offset_eV, interface_dipole_eV and alignment that aren't known to be sound are left out."}, "run_times": ["structure search with the learned potential PET-MAD and D3 (134 atoms): 393 s on 16 vCPUs (AMD EPYC).", "r²SCAN+rVV10 potentials and edges of a bulk crystal in our DFT code (3 atoms): 3 s on 16 vCPUs (AMD EPYC).", "HSE06 band edges of a bulk crystal in our DFT code (3 atoms): 12 s on 16 vCPUs (AMD EPYC).", "r²SCAN+rVV10 potentials and edges of a bulk crystal in our DFT code (5 atoms): 4 s on 16 vCPUs (AMD EPYC).", "HSE06 band edges of a bulk crystal in our DFT code (5 atoms): 6 s on 16 vCPUs (AMD EPYC).", "r²SCAN+rVV10 relaxation of a slab in our DFT code, 4 runs (54 to 134 atoms): 632 to 4,913 s each on 16 vCPUs (Intel Xeon).", "r²SCAN+rVV10 single point of a slab in our DFT code, 2 runs (54 to 134 atoms): 122 to 987 s each on 16 vCPUs (Intel Xeon).", "r²SCAN+rVV10 relaxation of a slab in our DFT code (80 atoms): 105 s on 16 vCPUs (Intel Xeon).", "r²SCAN+rVV10 single point of a slab in our DFT code (80 atoms): 49 s on 16 vCPUs (Intel Xeon).", "HSE06 band edges of PoO₂, at listed points and over the zone, in our DFT code (3 atoms): 7 s on 16 vCPUs (AMD EPYC).", "HSE06 band edges of PoO₂ over the zone, without and with spin–orbit coupling, each started from r²SCAN, in our DFT code (3 atoms): 23 s on 16 vCPUs (Intel Xeon).", "HSE06 band edges of MgAl₂C₂, at listed points and over the zone, in our DFT code (5 atoms): 12 s on 16 vCPUs (Intel Xeon)."]}